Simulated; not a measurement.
{"formula": "BaSe2O5", "space_group": "P2_1/c", "property": "Seebeck coefficient against doping and temperature", "of": {"carriers": "electrons"}, "method": {"name": "Boltzmann equation at a constant relaxation time, on HSE06's bands with spin–orbit coupling, as our own script fitted them to its levels and r²SCAN's", "program": "The DFT code and BoltzTraP2 26.3.1", "known_error": "In our only tests with gaps over 1 eV in r²SCAN, on three oxides and TiCoSb, whose gaps reach 2.2 eV, it fell short of all 14 measured coefficients, typically by a third. Our checks add no k-points between the lines that a note describes, so a value can occasionally be off by several times what they show, above all where many bands cross near an edge, as in a supercell."}, "notes": ["Each mass is that of one parabolic band with as many electrons and the same conductivity or Seebeck coefficient.", "While one sign of carrier conducts, the coefficient depends on how the relaxation time changes with energy, and not on its length. The second set of values has scattering in proportion to the density of states, which in doped crystals missed measurements by more, nearly always falling short, and sometimes had the wrong sign.", "The highest power factor is sought among the dopings of 10¹⁷ to 10²¹ per cm³ that give the coefficient the carriers' own sign, and leave the Fermi level within 0.5 eV of the gap.", "Doping only moves the Fermi level in the static crystal's bands, which is crude at 10²¹ per cm³. Phonon drag and polarons are left out, and whether the crystal can be so doped or so heated isn't calculated.", "The remaining notes are on the crystal's structure and ground state.", "The gap in r²SCAN is typically 20 to 30% too narrow, by our tests."], "caution": "Some of these results are doubtful; see the notes after them.", "values": {"net_doping_per_cm3": [1e+18, 1e+19, 1e+20, 1e+21], "seebeck_coefficient_microvolt_per_K": {"300 K": [-676, -478, -279, -87], "600 K": [-734, -536, -338, -143], "900 K": [-766, -568, -369, -171]}, "seebeck_coefficient_with_scattering_by_density_of_states_microvolt_per_K": {"300 K": [-679, -480, -282, -76], "600 K": [-727, -528, -330, -131], "900 K": [-760, -562, -363, -166]}, "seebeck_coefficient_by_axis_microvolt_per_K": {"best conducting": {"300 K": [-679, -481, -282, -89], "600 K": [-737, -539, -341, -145], "900 K": [-768, -570, -371, -172]}, "second": {"300 K": [-621, -423, -222, -16], "600 K": [-666, -467, -268, -67], "900 K": [-697, -499, -300, null]}, "third": {"300 K": [null, null, null, null], "600 K": [null, null, null, null], "900 K": [null, null, null, null]}}, "conductivity_over_relaxation_time_1e18_per_ohm_m_s": {"300 K": [0.013, 0.13, 1.3, 12], "600 K": [0.012, 0.12, 1.2, 11], "900 K": [0.011, 0.11, 1.1, 11]}, "conductivity_over_relaxation_time_by_axis_1e18_per_ohm_m_s": {"best conducting": {"300 K": [0.037, 0.37, 3.7, 35], "600 K": [0.035, 0.35, 3.5, 33], "900 K": [0.032, 0.32, 3.2, 31]}, "second": {"300 K": [0.0023, 0.022, 0.21, 0.98], "600 K": [0.0012, 0.012, 0.12, 0.72], "900 K": [0.00082, 0.0082, 0.079, null]}, "third": {"300 K": [null, null, null, null], "600 K": [null, null, null, null], "900 K": [null, null, null, null]}}, "fermi_level_above_the_conduction_band_bottom_eV": {"300 K": [-0.15, -0.09, -0.03, 0.07], "600 K": [-0.34, -0.22, -0.1, 0.05], "900 K": [-0.55, -0.37, -0.19, 0.02]}, "conductivity_mass_in_electron_masses": {"300 K": [2.1, 2.1, 2.1, 2.3], "600 K": [2.3, 2.3, 2.3, 2.5], "900 K": [2.5, 2.5, 2.5, 2.7]}, "seebeck_mass_in_electron_masses": {"300 K": [4.1, 4.1, 4.0, 3.0], "600 K": [3.2, 3.2, 3.2, 2.8], "900 K": [2.8, 2.8, 2.7, 2.5]}, "highest_power_factor_over_relaxation_time_1e10_W_per_m_K2_s": {"300 K": 13, "600 K": 24, "900 K": 31}, "doping_at_that_power_factor_per_cm3": {"300 K": 3e+20, "600 K": 7e+20, "900 K": 9e+20}, "seebeck_coefficient_at_that_power_factor_microvolt_per_K": {"300 K": -176, "600 K": -174, "900 K": -181}, "gap_of_these_bands_eV": 4.91}, "structure": {"cell": {"a": 4.577, "b": 11.756, "c": 9.786, "beta": 92.48}, "sites": [["Ba", "4e", 0.2434, 0.1692, 0.4619], ["Se", "4e", 0.1852, 0.6053, 0.7436], ["Se", "4e", 0.2688, 0.5808, 0.355], ["O", "4e", 0.1169, 0.0358, 0.1578], ["O", "4e", 0.1554, 0.1566, 0.7584], ["O", "4e", 0.2335, 0.6913, 0.4598], ["O", "4e", 0.2404, 0.5585, 0.9043], ["O", "4e", 0.2887, 0.6388, 0.2001]], "relaxed_in": "r²SCAN", "starting_structure": "a calculated one from the Materials Project"}, "ground_state": {"method": "r²SCAN", "program": "dft", "energy_above_hull_meV_per_atom": 0, "magnetic_order": "none"}, "notes_on_the_results": {"notes": ["The bands are r²SCAN's, corrected by a fit to HSE06's own levels at 36 k-points. Near the edges the fit misses a point that is left out of it by about 2 meV, on average.", "The bands have a gap of 4.91 eV, against a gap of 3.94 eV in r²SCAN with spin–orbit coupling.", "Within 0.3 eV of their bottom, the conduction bands have minima at the zone-boundary point k = (0.5, 0.5, −0.5) (one valley), at the zone-boundary point k = (0.5, 0, −0.5) (one valley, 0.01 eV higher), at the zone-boundary point k = (0.5, 0, 0) (one valley, 0.10 eV higher) and at the zone-boundary point k = (0.5, 0.5, 0) (one valley, 0.14 eV higher). Here k is in the reciprocal axes of the conventional cell. Valleys with a barrier of under 15 meV between them count as one. Where two bands cross, the interpolation can make the crossing look like a valley.", "The sums count the calculated bands' states within 1.2 eV of the band edges, with BoltzTraP2's limit on the Fermi function's argument (fd._FD_XMAX) set to 60. For the second set, our script finds the mean squared velocity at each energy in bins of 0.005 meV, on up to eight randomly shifted k-meshes.", "BoltzTraP2 interpolated the bands from 675 k-points that symmetry leaves distinct, and misses further points near the edges by about 1 meV. The crystal's lattice planes lie up to 11.8 Å apart, so each k-point near a band edge was put on a line of 16 across the zone, at right angles to those planes. As a check, the sums were repeated with lines of half as many, and with a Fourier series that is smoother from one line to the next, each time with other random shifts. That changes the given tables of Seebeck coefficients and conductivities by 2% or less, with a coefficient's size taken as at least 86 μV/K and at most 500. The values along an axis are null wherever it conducts under 2% as well as the best, since the fit's errors of a few meV can exceed the bands' own dispersion along it.", "The values without an axis are for grains of all orientations side by side. In so low a symmetry the axes are the conductivity's principal ones, which are found anew at each doping and temperature. It can conduct under 5% as well along the second and along the third as it does at best, so the coefficient there is of little use."]}, "run_times": {"this_property": ["r²SCAN+SOC single point with band energies, 9 runs (32 atoms, 20 k-points): from 24 s (bands at 5 k-points) to 85 s (bands at 38 k-points) on 16 vCPUs (AMD EPYC), summing to 8.8 min.", "Gaussian-process model of a hybrid's correction to the bands, 3 runs: 1 to 2 s each on 4 vCPUs (AMD EPYC), summing to 4 s.", "HSE06+SOC single point with band energies, 5 runs (32 atoms, 8 k-points, bands at 6 k-points, light settings): 1.8 to 2.2 min each on 32 vCPUs (AMD EPYC), summing to 10 min.", "r²SCAN+SOC single point with band energies, 9 runs (32 atoms, 20 k-points, bands at 51 k-points): 79 s to 3.3 min each on 16 vCPUs (Intel Xeon), summing to 21 min.", "BoltzTraP2, band interpolation and Boltzmann transport, 3 runs (32 atoms, 22 bands): from 29 s (355 irreducible k-points) to 37 s (675 irreducible k-points) on 4 vCPUs (AMD EPYC), summing to 98 s.", "BoltzTraP2, band interpolation and search for valleys (32 atoms, 22 bands, 222 irreducible k-points): 5 s on 4 vCPUs (AMD EPYC).", "Together these used 14 vCPU-hours."]}}